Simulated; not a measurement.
{"formula": "Li6Bi2O7", "space_group": "P2_1/c", "property": "relaxed structure and formation energy", "method": {"name": "r²SCAN", "program": "dft", "known_error": "On oxides and halides in our tests, it missed measured formation enthalpies by 0.07 eV per atom and volumes by 1% on average. Its competing phases and elements may have used any of our builds. Put on one zero, their energies agreed within 0.13 meV per atom in nine of ten, but about one magnetic run in fifty ended in another state."}, "notes": ["A learned potential took the relaxation's first steps, and DFT finished it. No distortion of lower symmetry was looked for, except any that an order of spins or orbitals brings, so the crystal may be unstable against one.", "The values with spin–orbit coupling rest on a further run, with no atom moved. All the others leave it out. In our tests on four compounds of Pb, formation energies lay 0.12 eV per atom below measured enthalpies on average without the coupling, and 0.03 below with it.", "The hull is built from a list of measured and predicted phases of these elements, in the same method. Most of those were relaxed by a learned potential and then loosely by DFT, which in a few left the potential's cell as it was.", "Without spin–orbit coupling, which lowers free atoms of Tl, Pb, Bi and Po, the cohesive energy is too high.", "A label such as Li1 counts that element's sites, in the structure's order.", "The formation energy is relative to bcc Li, rhombohedral Bi and O₂ molecules.", "Our list of phases has no other structure of this formula, so none was compared.", "The relaxed crystal is itself among the listed phases, one from the Materials Project."], "caution": "Some of these results are doubtful; see the notes after them.", "values": {"formation_energy_eV_per_atom": -1.685, "energy_above_hull_meV_per_atom": 44, "cohesive_energy_eV_per_atom": 3.95, "band_gap_eV": 0.0, "states_at_fermi_level_per_eV_per_atom": 0.02, "unenhanced_sommerfeld_coefficient_mJ_per_K2_per_mol_of_atoms": 0.05, "density_g_per_cm3": 5.46, "volume_Å3_per_atom": 11.59, "magnetic_order": "none", "formation_energy_with_spin_orbit_eV_per_atom": -1.622, "band_gap_with_spin_orbit_eV": 0.0, "states_at_fermi_level_with_spin_orbit_per_eV_per_atom": 0.02, "dimensions_of_bonding": 3, "is_polar": false, "nearest_neighbours_Å": {"Li–O": 1.95, "Bi–O": 2.15}, "neighbours": {"Li1 and Li2": "5 O at 1.98 to 2.50 Å [LiO₅ square pyramid]", "Li3": "4 O at 1.95 to 2.05 Å [LiO₄, with angles of 94 to 144°]", "Bi": "6 O at 2.15 to 2.34 Å [BiO₆ octahedron, angles 82 to 99°]", "O1": "2 Bi at 2.21 Å and 4 Li (2 at 2.28 and 2 at 2.33 Å)", "O2": "3 Li (1 at 2.01, 1 at 2.21 and 1 at 2.50 Å) and 2 Bi at 2.16 and 2.19 Å", "O3": "5 Li at 1.95 to 2.18 Å and 1 Bi at 2.15 Å", "O4": "4 Li (1 at 1.99, 1 at 2.05 and 2 at 2.17 Å) and 2 Bi at 2.26 and 2.34 Å"}, "shortest_distances_of_other_pairs_Å": {"Li–Li": 2.53, "Li–Bi": 2.95, "Bi–Bi": 3.42}, "lowest_mixture_of_other_formulas": [{"formula": "Li3BiO4", "space_group": "P4_2/mnm", "share_of_atoms": 0.533, "formation_energy_eV_per_atom": -1.675, "structure_is_from": "the Materials Project"}, {"formula": "Li3BiO3", "space_group": "P-1", "share_of_atoms": 0.467, "formation_energy_eV_per_atom": -1.79, "structure_is_from": "the Materials Project"}], "energy_above_that_mixture_meV_per_atom": 44}, "structure": {"cell": {"a": 5.538, "b": 6.214, "c": 10.719, "beta": 109.55}, "sites": [["Li", "4e", 0.2754, 0.2422, 0.1343], ["Li", "4e", 0.3148, 0.7141, 0.646], ["Li", "4e", 0.351, 0.5086, 0.8811], ["Bi", "4e", 0.2262, 0.5146, 0.3653], ["O", "2a", 0, 0, 0], ["O", "4e", 0.0358, 0.6821, 0.7865], ["O", "4e", 0.4718, 0.5209, 0.2471], ["O", "4e", 0.4753, 0.2475, 0.9909]], "relaxed_in": "r²SCAN", "before_relaxation": {"source": "a calculated one from the Materials Project", "space_group": "P2_1/c", "cell": {"a": 5.532, "b": 6.208, "c": 10.73, "beta": 109.4}, "sites": [["Li", "4e", 0.2769, 0.2418, 0.1353], ["Li", "4e", 0.3102, 0.7134, 0.6498], ["Li", "4e", 0.3496, 0.5094, 0.8818], ["Bi", "4e", 0.2281, 0.5135, 0.3663], ["O", "2a", 0, 0, 0], ["O", "4e", 0.0377, 0.6842, 0.7844], ["O", "4e", 0.4729, 0.5195, 0.246], ["O", "4e", 0.4765, 0.2483, 0.9924]]}}, "notes_on_the_results": {"notes": ["The states at the Fermi level are averaged over about 0.1 eV. Its bands overlap so little that this average may be what gives it most of them, so they and the Sommerfeld coefficient are only rough.", "Through its 5 O, Li1 shares edges with 3 Li and 4 Bi, and corners with 10 Li (Li–O–Li 96 to 180°). Through its 5 O, Li2 shares edges with 4 Li and 4 Bi, and corners with 8 Li (Li–O–Li 104 to 180°). Through its 4 O, Li3 shares edges with 4 Li and 1 Bi, and corners with 4 Li (Li–O–Li 96 to 125°) and 5 Bi. Through its 6 O, Bi shares edges with 9 Li and 1 Bi, and corners with 5 Li and 3 Bi (Bi–O–Bi 153 to 180°).", "No moments survive from a start with parallel spins.", "It has no gap, as the valence and conduction bands overlap, by at least 0.12 eV.", "With spin–orbit coupling it has no gap, as the valence and conduction bands overlap by at least 0.05 eV. Without it there is none, as they overlap by at least 0.12 eV. The two overlaps come from different k-points, so a change in them needn't all be the coupling's.", "Its bands, in r²SCAN, touch or overlap only slightly, and that functional can close a real gap."]}, "run_times": {"relaxation_and_ground_state": ["The learned potential PET-MAD, first guess at the structure, which DFT may not use (30 atoms): 15 s on 4 vCPUs (AMD EPYC).", "r²SCAN single point, 4 runs (30 atoms): from 16 s (60 k-points, light settings) to 64 s (270 k-points) on 4 vCPUs (Intel Xeon 6975P-C), summing to 2.3 min.", "r²SCAN relaxation, 2 runs (30 atoms): 9 s (108 k-points, 3 steps) and 10 s (60 k-points, 6 steps) on 16 vCPUs (AMD EPYC).", "r²SCAN single point with band energies, 2 runs (30 atoms, 140 k-points): 10 s (bands at 28 k-points) and 26 s (bands at 206 k-points) on 16 vCPUs (AMD EPYC).", "r²SCAN single point with band energies (30 atoms, 140 k-points, bands at 17 k-points): 32 s on 4 vCPUs (AMD EPYC).", "r²SCAN single point with density of states (30 atoms, 75 k-points, 600-point k-mesh for the density of states): 1.8 min on 4 vCPUs (AMD EPYC).", "r²SCAN+SOC single point with density of states (30 atoms, 75 k-points, 600-point k-mesh for the density of states): 12 min on 16 vCPUs (AMD EPYC).", "r²SCAN+SOC single point with band energies (30 atoms, 75 k-points, bands at 14 k-points): 17 s on 16 vCPUs (AMD EPYC).", "Together these used 3.9 vCPU-hours."]}}